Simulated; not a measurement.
{"formula": "HfAu2", "space_group": "I4/mmm", "property": "relaxed structure and ground state", "method": {"name": "r²SCAN", "program": "ABINIT 10.8.3", "in_general": "The crystal is relaxed with density functional theory in ABINIT, a plane-wave PAW code, using r²SCAN, a meta-GGA functional, with spin. DFT starts from a learned potential's guess (PET-MAD or PET-OMat) where that lies near the starting structure, and from the starting structure too where the guess goes far. A few collinear magnetic orders are tried wherever a moment survives, and the relaxation keeps the starting symmetry unless such an order lowers it. All this is at 0 K, for perfectly ordered crystals, without zero-point energy, spin–orbit coupling, a Hubbard U or long-range dispersion forces. ABINIT's PAW files are the JTH set, which was made with PBE."}, "values": {"volume_Å3_per_atom": 18.33, "density_g_per_cm3": 17.28, "formation_energy_eV_per_atom": -0.61, "band_gap_eV": 0.0, "magnetic_order": "ferromagnetic", "net_spin_moment_μB_per_formula_unit": 0.16, "largest_atomic_spin_moment_μB": 0.09}, "structure": {"cell": {"a": 3.552, "c": 8.719}, "sites": [["Hf", "2a", 0, 0, 0], ["Au", "4e", 0, 0, 0.3329]], "relaxed_in": "r²SCAN", "starting_structure": "a calculated one from the Materials Project", "before_relaxation": {"space_group": "I4/mmm", "cell": {"a": 3.546, "c": 8.713}, "sites": [["Hf", "2a", 0, 0, 0], ["Au", "4e", 0, 0, 0.3326]]}}, "notes_on_the_results": {"notes": ["Relaxed HfAu₂: space group I4/mmm, 3 atoms in the primitive cell, 18.33 Å³ per atom, 17.28 g/cm³", "Neighbours: Hf has 10 Au at 2.90 Å and 4 Hf at 3.55 Å. Au has 5 Au (4 at 2.90 and 1 at 2.91 Å) and 5 Hf at 2.90 Å.", "Formation energy: −0.610 eV per atom, from hcp Hf (space group P6_3/mmc) and fcc Au (space group Fm-3m).", "Magnetism: undecided, since no order with opposed spins was tried. The results here are for parallel spins, which make it ferromagnetic, with a net moment of 0.16 μB per formula unit (μ₀M = 0.034 T). The moments within atomic spheres, whose radii are about 0.4 of each atom's shortest bond and so grow with it, are Hf 0.09 μB. DFT often gives a metal weak moments that the real one lacks, so these may not be real.", "This is the lowest state found from two collinear starts. On the structure relaxed from parallel spins, rougher runs with fewer k-points give the states these energies in meV per Hf: parallel, −2.4; no moments, 0. With each relaxed and with the full k-points, the best other state lies 2.8 meV per Hf higher.", "Band gap (r²SCAN): none, so it is a metal. The density of states at the Fermi level, averaged over about 0.1 eV, is 0.37 per eV per atom. Its spin polarisation is 28%, in favour of the majority spin."]}, "run_times": {"this_calculation": ["ABINIT, r²SCAN single point, 3 runs (3 atoms, light settings): from 51 s (512 k-points) to 2.1 min (512 k-points, spin-polarised) on 16 vCPUs (AMD EPYC), summing to 3.9 min.", "The learned potential PET-OMat, finite-difference Hessian to precondition DFT's relaxation, 3 runs (3 atoms): 7 to 9 s each on 4 vCPUs (Intel Xeon), summing to 25 s.", "ABINIT, r²SCAN relaxation, 3 runs (3 atoms, 2 steps): from 87 s (400 k-points) to 8.3 min (1,944 k-points, spin-polarised) on 16 vCPUs (AMD EPYC), summing to 13 min.", "ABINIT, r²SCAN single point with band energies (3 atoms, 1,944 k-points, bands at 184 k-points, spin-polarised): 5.9 min on 16 vCPUs (AMD EPYC).", "Together these used 6.2 vCPU-hours."]}}